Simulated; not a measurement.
{"formula": "Y2HfO5", "space_group": "Pnma", "property": "dielectric response", "method": {"name": "r²SCAN perturbation theory, at 0 K", "program": "dft", "known_error": "In our tests against measurements, in r²SCAN, electronic permittivities under 5, in transition metals' compounds, were typically 10% off (4 crystals), and static ones from 20 to 40 were 16% off (20, mostly measured at room temperature)."}, "notes": ["The indices and the reflectance, at normal incidence, hold well below the gap and above the vibrations, and the polarisability is by Clausius and Mossotti's relation. A single permittivity is a mean over directions, and the single index and the reflectance follow from the mean electronic permittivity. The principal indices are listed lowest first, and the birefringence is their spread.", "Tensors have x along a and y in the plane of a and b, and a Born tensor is that of the atom at its site's listed position, with a row for each direction of the field. An element's sites are numbered in the structure's order.", "The listed frequencies are harmonic, at Γ and transverse, with each degenerate set given once. Stability away from Γ wasn't calculated.", "The values leave out spin–orbit coupling.", "The remaining notes are on the crystal's structure and ground state.", "The gap in r²SCAN is typically 20 to 30% too narrow, by our tests."], "caution": "The crystal's structure or ground state is in some doubt; see the notes after the results.", "structure": {"cell": {"a": 7.484, "b": 3.73, "c": 15.696}, "sites": [["Y", "4c", 0.0967, 0.25, 0.0887], ["Y", "4c", 0.1374, 0.25, 0.7406], ["Hf", "4c", 0.1266, 0.25, 0.4285], ["O", "4c", 0.3033, 0.25, 0.3309], ["O", "4c", 0.3591, 0.25, 0.5041], ["O", "4c", 0.4077, 0.25, 0.1545], ["O", "4c", 0.3986, 0.25, 0.6795], ["O", "4c", 0.4051, 0.25, 0.9688]], "relaxed_in": "r²SCAN", "starting_structure": "a calculated one from the Materials Project"}, "values": {"static_permittivity": 21.0, "electronic_permittivity": 4.0, "ionic_permittivity": 17.0, "refractive_index": 2.0, "principal_refractive_indices": [1.982, 2.0, 2.02], "birefringence": 0.038, "reflectance_below_the_gap": 0.111, "electronic_polarisability_Å3_per_formula_unit": 13.1, "static_permittivity_tensor": [[26.7, 0, 0], [0, 17.4, 0], [0, 0, 18.8]], "electronic_permittivity_tensor": [[4.0, 0, 0], [0, 4.08, 0], [0, 0, 3.93]], "born_charges_e": [{"site": "Y1", "mean": 3.81, "tensor": [[3.66, 0, 0.13], [0, 4.0, 0], [0.11, 0, 3.75]]}, {"site": "Y2", "mean": 3.91, "tensor": [[3.76, 0, -0.46], [0, 4.03, 0], [-0.57, 0, 3.94]]}, {"site": "Hf", "mean": 4.94, "tensor": [[5.24, 0, 0.16], [0, 5.0, 0], [0.13, 0, 4.57]]}, {"site": "O1", "mean": -2.41, "tensor": [[-2.44, 0, 0.69], [0, -2.02, 0], [0.65, 0, -2.79]]}, {"site": "O2", "mean": -2.53, "tensor": [[-2.74, 0, -0.35], [0, -2.33, 0], [-0.47, 0, -2.51]]}, {"site": "O3", "mean": -2.53, "tensor": [[-2.75, 0, 0.71], [0, -2.29, 0], [0.63, 0, -2.56]]}, {"site": "O4", "mean": -2.6, "tensor": [[-2.96, 0, -0.1], [0, -2.29, 0], [0.04, 0, -2.55]]}, {"site": "O5", "mean": -2.57, "tensor": [[-1.78, 0, -0.33], [0, -4.09, 0], [-0.38, 0, -1.85]]}], "infrared_active_frequencies_cm-1": [67, 93, 101, 110, 111, 115, 128, 134, 141, 153, 198, 218, 222, 236, 247, 266, 297, 312, 320, 322, 351, 361, 363, 369, 385, 441, 446, 455, 508, 523, 525, 566, 618, 637, 646, 666, 676], "permittivity_that_each_adds": [0.01, 0.39, 0.01, 0.61, 0.18, 1.0, 0.6, 0.08, 1.47, 2.51, 0.9, 0.29, 0.12, 0.81, 2.15, 0.0, 1.37, 0.95, 1.43, 0.03, 0.0, 0.0, 0.01, 0.31, 0.6, 0.0, 0.04, 0.65, 0.03, 0.0, 0.0, 0.05, 0.01, 0.01, 0.35, 0.01, 0.0], "other_optical_frequencies_cm-1": [60, 65, 82, 83, 95, 96, 96, 103, 118, 128, 135, 136, 136, 139, 145, 149, 162, 169, 171, 183, 234, 246, 255, 259, 265, 268, 274, 299, 303, 304, 309, 309, 330, 349, 355, 367, 374, 402, 416, 416, 424, 434, 453, 473, 496, 500, 513, 530, 582, 591, 646, 646, 689, 694, 752, 752], "highest_polar_longitudinal_frequency_cm-1": 771}, "ground_state": {"method": "r²SCAN", "program": "dft", "energy_above_hull_meV_per_atom": 33, "magnetic_order": "none"}, "notes_on_the_results": {"notes": ["Of the 17.0 that the ions add to the mean permittivity, 2.51 comes from the vibration at 153 cm⁻¹ (kinetic energy 59% Y, 27% O and 14% Hf), 2.15 from that at 247 cm⁻¹ (90% O) and 1.47 from that at 141 cm⁻¹ (74% Y and 18% O). The lowest vibration that adds 0.1 or more is at 93 cm⁻¹ (49% Y, 30% Hf and 21% O), and adds 0.39. The polar vibrations' mean frequency, weighted by what each adds and taken over inverse squares, is 177 cm⁻¹.", "The lowest optical vibration's kinetic energy is 50% Y, 25% Hf and 25% O, and the highest one's 97% O.", "The structure's symmetry forbids piezoelectricity.", "The remaining notes are on the crystal's structure and ground state.", "Learned potentials relaxed some other structures of this formula and put them higher, and DFT didn't calculate them, so one may still be lower."]}, "run_times": {"this_property": ["r²SCAN DFPT Γ-point phonons, permittivity and Born charges with their ground state (32 atoms, 24 k-points, further k-points of its own for the field's response): 3.6 min on 16 vCPUs (Intel Xeon)."]}}